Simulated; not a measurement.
{"formula": "Dy2OsB6", "space_group": "Pbam", "property": "Mössbauer parameters", "of": {"nucleus": "189Os"}, "method": {"name": "r²SCAN", "program": "our DFT code", "known_error": "These runs use's own PAW data, which differ from the ground state's."}, "notes": ["The parameters are for atoms at rest. Velocities are for the γ ray of 36.2 keV. The coupling is eQVzz, for the ground level's tabulated quadrupole moment Q of +860 mb (Stone, IAEA, INDC(NDS)-0833, 2021).", "The isomer shift is against a source of ¹⁸⁹Ir, from the density at the nucleus by a straight line that is fitted to the measured shifts of 5 sites. So few sites, none of them in an alloy, make the known error itself unsure, and three of them are complex ions, which we calculated in salts of our own choice. We haven't compared this nucleus's calculated couplings with measured ones. Any hyperfine field from the 4f moments of Dy is left out.", "Spin–orbit coupling is left out, which can move the gradients at and beside Os. In our tests it moved some heavy elements' by next to nothing, and Bi's in Bi₂Se₃ by over half.", "Where the asymmetry is near 1, the signs and Vzz's axis say little.", "The remaining notes are on the crystal's structure and ground state.", "Dy is calculated as trivalent, with its 4f electrons held in the core, so their moment and levels are left out. Its PAW file is pslibrary's, regenerated with an added f projector that was set by agreement with VASP.", "The ground state's values with spin–orbit coupling are our DFT code's without it, plus the changes that VASP finds in r²SCAN, since our DFT code can't add it with our PAW files that hold 4f electrons in the core."], "values": {"sites": {"Os": {"isomer_shift_mm_per_s": 0.06, "quadrupole_coupling_mm_per_s": 4.05, "Vzz_1e21_V_per_m2": 5.69, "asymmetry": 0.97}}}, "structure": {"cell": {"a": 9.142, "b": 11.507, "c": 3.653}, "sites": [["Dy", "4g", 0.0559, 0.1265, 0], ["Dy", "4g", 0.1778, 0.4137, 0], ["Os", "4g", 0.1374, 0.6785, 0], ["B", "4h", 0.0163, 0.2869, 0.5], ["B", "4h", 0.0536, 0.5673, 0.5], ["B", "4h", 0.1115, 0.969, 0.5], ["B", "4h", 0.1322, 0.8141, 0.5], ["B", "4h", 0.2097, 0.2328, 0.5], ["B", "4h", 0.2471, 0.58, 0.5]], "relaxed_in": "r²SCAN", "starting_structure": "a calculated one from the Materials Project"}, "ground_state": {"method": "r²SCAN", "program": "our DFT code", "energy_above_hull_meV_per_atom": 0, "magnetic_order_without_4f_moments": "none"}, "notes_on_the_results": {"notes": ["At Os the asymmetry is so near 1 that the quadrupole coupling and Vzz have no sign.", "By Löwdin's projections in our DFT code, Os's d orbitals hold 6.74 electrons, and dxy + dx²−y² − (dxz + dyz)/2 − dz² is −0.11, with z along the axis of Vzz. These counts move charge from anions to cations, so they compare only between sites with like neighbours, and to about 0.03 electron. A positive imbalance makes Vzz more positive, but uneven p orbitals, which aren't counted, often outweigh it."]}, "run_times": {"this_property": ["Our DFT code, r²SCAN single point with electric field gradients (36 atoms, 240 k-points): 81 s on 4 vCPUs (Intel Xeon).", "Our DFT code, r²SCAN single point with electric field gradients on a coarser k-mesh as a check (36 atoms, 144 k-points): 75 s on 4 vCPUs (Intel Xeon).", "Our DFT code, r²SCAN single point (36 atoms, 240 k-points): 31 s on 16 vCPUs (AMD EPYC).", "Together these used 19 vCPU-minutes."]}}